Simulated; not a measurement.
{"formula": "MgCd4S5", "space_group": "I-4", "property": "vacancy", "of": {"defect": "Cd vacancy", "charge": 0}, "method": {"name": "r²SCAN+rVV10 supercell, relaxed in a fixed cell", "program": "dft", "known_error": "In 25 pure metals the vacancy's energy was 0.3 eV from the measured one on average and up to 1.1 eV off, and five vacancies other than O's in compounds with a gap were 0.2 to 1.1 eV too low; no alloy or metallic compound was checked, and of magnetic compounds only two oxides, whose O vacancies were 0.3 and 0.9 eV too high."}, "notes": ["It is in a supercell of 60 atoms that repeats every 10.9 Å.", "In the compound the chemical potential of Cd is at most its element's, and wherever it is lower, the vacancy costs less by as much.", "Only the neutral defect was calculated, though in a crystal with a gap a charged one may cost less.", "The remaining notes are on the crystal's structure and ground state.", "The gap in r²SCAN+rVV10 is typically 20 to 30% too narrow, by our tests."], "caution": "Some of these results are doubtful; see the notes after them.", "structure": {"cell": {"a": 9.181, "c": 5.81}, "sites": [["Mg", "2a", 0, 0, 0], ["Cd", "8g", 0.1005, 0.2981, 0.5008], ["S", "2c", 0, 0.5, 0.25], ["S", "8g", 0.0966, 0.8053, 0.7585]], "relaxed_in": "r²SCAN+rVV10", "starting_structure": "a calculated one, made by putting other elements into a structure from the Materials Project or the Crystallography Open Database and relaxing it with the learned potential PET-OMat"}, "values": {"formation_energy_with_its_atom_put_in_its_element_eV": 4.42, "element_as": "hcp Cd (space group P6_3/mmc)", "change_of_net_moment_muB": 0.0}, "ground_state": {"method": "r²SCAN+rVV10", "program": "dft", "energy_above_hull_meV_per_atom": 14, "magnetic_order": "none"}, "notes_on_the_results": {"notes": ["With no atom moved, it would take 5.05 eV in a run without spin, and perhaps far less with spin.", "Relaxing moves the nearest atoms: 4 S by 0.13 to 0.66 Å inwards. The only distance that shortens by 0.4 Å or more, to under 3.6 Å, is S–S, from 4.10 to 2.12 Å.", "The crystal's gap in r²SCAN+rVV10 is 1.98 eV, and the vacancy leaves no level deep in it, and no free electrons or holes. Its filled levels lie up to about 0.2 eV above the valence band.", "A learned potential (PET-OMat) gave DFT its first guess. It also pushed the atoms around this vacancy to look for other minima, and the lowest that it reached in that way led DFT to the form that counts. Such a search can miss a still lower one. Four further starting structures for DFT had a new bond between two of the vacancy's anions. Those gave no clearly lower form. Also relaxed: the same site from a starting structure with bonded anions, 0.05 eV higher (its largest move is S's 1.05 Å and its shortest new contact is S–S at 2.12 Å); the same site from a starting structure with bonded anions, 0.08 eV higher (its largest move is S's 1.05 Å and its shortest new contact is S–S at 2.12 Å); the same site from a starting structure with bonded anions, 0.20 eV higher (its largest move is S's 1.09 Å and its shortest new contact is S–S at 2.12 Å); the same site from its first guess, 0.37 eV higher."]}, "run_times": {"this_property": ["The learned potential PET-OMat, relaxations of a supercell with a vacancy (59 atoms, 1 defect position): 25 s on 16 vCPUs (Intel Xeon).", "r²SCAN+rVV10 relaxation in a fixed cell, 8 runs (4 k-points): from 23 s to 78 s (both of those: 59 atoms, 7 steps) on 16 vCPUs (Intel Xeon), summing to 6.6 min.", "r²SCAN+rVV10 single point, 18 runs (59 atoms): from 19 s (4 k-points) to 1.9 min (18 k-points) on 16 vCPUs (Intel Xeon), summing to 15 min.", "r²SCAN+rVV10 single point, 2 runs (10 atoms): 10 s (24 k-points) and 27 s (108 k-points) on 4 vCPUs (Intel Xeon).", "Together these used 5.8 vCPU-hours.", "Its runs, timed or not, include those on the perfect crystal, but not any shared ones behind its element's energy."]}}